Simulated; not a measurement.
{"formula": "C8H24Cl2CuN4O8", "space_group": "P-1", "property": "band gap", "method": {"name": "HSE06, without phonons or spin–orbit coupling", "program": "dft", "known_error": "In our tests on nine magnetic oxides of copper, HSE06's gap was always wider than the measured one, by 1.4 eV on average."}, "notes": ["The least direct gap is taken within one spin.", "Excitations within a partly filled d shell can absorb light far below this gap.", "Coordinates of k are in the reciprocal axes of the conventional cell.", "The remaining notes are on the crystal's structure and ground state.", "r²SCAN+rVV10 can choose the wrong magnetic order, or give one to a crystal that really has none."], "caution": "The crystal's structure or ground state is in some doubt; see the notes after the results.", "structure": {"cell": {"a": 7.574, "b": 7.824, "c": 8.061, "alpha": 117.41, "beta": 95.97, "gamma": 104.49}, "sites": [["N", "2i", 0.1455, 0.2204, 0.2882], ["N", "2i", 0.2089, 0.0811, 0.8953], ["H", "2i", 0.0505, 0.3211, 0.5448], ["H", "2i", 0.0778, 0.672, 0.6487], ["H", "2i", 0.0893, 0.0606, 0.6404], ["H", "2i", 0.1648, 0.4768, 0.2561], ["H", "2i", 0.2004, -0.0084, 0.3349], ["H", "2i", 0.2555, 0.2337, 0.9424], ["H", "2i", 0.271, 0.9546, 0.6209], ["H", "2i", 0.3082, 0.532, 0.4774], ["H", "2i", 0.3205, 0.048, 0.9396], ["H", "2i", 0.3358, 0.2483, 0.5188], ["H", "2i", 0.3744, 0.4132, 0.2585], ["H", "2i", 0.3871, 0.1348, 0.2888], ["Cu", "1a", 0, 0, 0], ["C", "2i", 0.0083, 0.761, 0.6122], ["C", "2i", 0.1499, 0.9694, 0.6822], ["C", "2i", 0.2542, 0.4232, 0.3215], ["C", "2i", 0.2746, 0.1441, 0.3631], ["O", "2i", 0.1139, 0.7109, 0.997], ["O", "2i", 0.2467, 0.4481, 0.8641], ["O", "2i", 0.3856, 0.764, 0.8816], ["O", "2i", 0.4071, 0.7456, 0.1684], ["Cl", "2i", 0.2886, 0.6668, 0.9795]], "relaxed_in": "r²SCAN+rVV10", "starting_structure": "a measured one from the Crystallography Open Database"}, "values": {"band_gap_eV": 3.64, "gap_type": "between opposite spins", "valence_top_at": "zone-boundary point k = (0.5, 0, 0)", "conduction_bottom_at": "zone-boundary point k = (0.5, −0.5, 0)", "least_direct_gap_eV": 4.96, "least_direct_gap_at": "zone-boundary point k = (0.5, 0, −0.5)", "sizes_of_the_largest_moments_within_atomic_spheres_μB": {"Cu": 0.67}}, "ground_state": {"method": "r²SCAN+rVV10", "program": "dft", "energy_above_hull_meV_per_atom": 528, "band_gap_eV": 1.62, "magnetic_order": "ferromagnetic", "kind_of_order_is_decided_in_this_method": false}, "notes_on_the_results": {"notes": ["The valence top is in the majority spin, and the conduction bottom in the other.", "The remaining notes are on the crystal's structure and ground state.", "Its volume ends 9% smaller than in the measured structure from which it began. The calculation leaves out thermal and zero-point expansion.", "The magnetic order is undecided, since the lowest states are too close to rank with confidence. The spins lie 7.6 Å or more apart and hardly couple, so they would be paramagnetic at all but the lowest temperatures."]}, "run_times": {"this_property": ["HSE06 single point with band energies (47 atoms, 3×3×3 k-mesh, bands at 7 k-points, spin-polarised): 72 s on 16 vCPUs (AMD EPYC)."]}}